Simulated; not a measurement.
{"formula": "OsB2", "space_group": "Pmmn", "property": "orbital make-up of the electronic states", "method": {"name": "r²SCAN, with Löwdin's projections of the states", "program": "our DFT code", "known_error": "In our tests on 61 crystals, our DFT code and VASP agreed within 0.05 eV on a centre and 1 point on a share nine times in ten, but another choice of orbitals often changes a share by 10 to 60% of itself, and typically moves a centre by 0.1 eV, or by 0.3 for an early metal's d and 0.7 for a metal's p."}, "notes": ["Our DFT code projects the states on free atoms' orbitals, made orthogonal by Löwdin's method, and our own script averages over energy, so counts and shares are approximate.", "A shell's centre is the mean energy of the middle 80% of its filled states, over all its element's atoms, and its marks are the means around their 10% and 90% points. Its count includes its share of the bonds, so a formally empty shell has one too.", "Energies are from the Fermi level, and states are counted down to −12 eV, or −17 for B 2p. A shell may have gaps between its marks, so its centre is a mean and needn't be a level. Weight in a distant band can pull a mark far out, and the centre too.", "Densities of states are of both spins, and are converged to about 5%, except beside narrow peaks and in dips. Those at the Fermi level are averaged over about 0.1 eV, so beside a steep edge they take in its tail.", "The rest of the states lies in shells that aren't named, such as most elements' outer s, or in no orbital, as between the atoms. Most metals' empty p shells aren't projected on, so their neighbours' counts and shares take in part of that weight.", "These states are calculated without spin–orbit coupling, which would split Os 5d."], "caution": "The crystal's structure or ground state is in some doubt; see the notes after the results.", "structure": {"origin_choice": 2, "cell": {"a": 2.876, "b": 4.683, "c": 4.075}, "sites": [["Os", "2a", 0.25, 0.25, 0.1561], ["B", "4e", 0.25, 0.0557, 0.6388]], "relaxed_in": "r²SCAN", "starting_structure": "a measured one from the Crystallography Open Database"}, "values": {"filled_shells": {"Os 5d": {"electrons_per_atom": 6.7, "centre_eV": -4.7, "lower_mark_eV": -8.5, "upper_mark_eV": -1.5}, "B 2p": {"electrons_per_atom": 2.4, "centre_eV": -6.25, "lower_mark_eV": -11.2, "upper_mark_eV": -2.8}}, "states_at_the_fermi_level_per_eV_per_atom": 0.18, "mean_states_per_eV_per_atom_in_ranges_from_the_fermi_level": {"−1.5 to 0 eV": 0.2, "−0.3 to 0 eV": 0.17, "0 to 0.3 eV": 0.2, "0 to 1.5 eV": 0.31}, "shares_at_the_fermi_level_percent": {"Os 5d": 61, "B 2p": 32, "the rest": 7}, "states_at_the_fermi_level_per_eV_per_atom_of_its_element": {"Os 5d": 0.34, "B 2p": 0.087}}, "ground_state": {"method": "r²SCAN", "program": "our DFT code", "energy_above_hull_meV_per_atom": 0, "magnetic_order": "none"}, "notes_on_the_results": {"notes": ["Within 1.5 eV of the Fermi level the density of states, per eV and atom and averaged over about 0.1 eV, is highest (0.46) at +1.40 eV. Within 1.5 eV of the Fermi level it is lowest (0.16) at −0.80 eV.", "The remaining notes are on the crystal's structure and ground state.", "Only estimates put some other structures of this formula higher, so one may still be lower. They rest partly on a stored DFT result in VASP's r²SCAN, shifted by a fit to the scale of our DFT code's r²SCAN, and partly on a structure that a learned potential relaxed, and DFT didn't."]}, "run_times": {"this_property": ["Our DFT code, r²SCAN single point with density of states (6 atoms, 864 k-points, 5,152-point k-mesh for the density of states): 9 s on 16 vCPUs (AMD EPYC)."]}}